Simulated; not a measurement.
{"property": "XPS core-level shifts at a defect", "host": "monoclinic HfO₂", "formula": "HfO2", "space_group": "P2_1/c", "defect": "Sr on a site of Hf", "symbol": "Sr_Hf(-2)", "charge": -2, "series": ["Core-level shifts of the host's atoms around a guest on a site of Hf in monoclinic HfO₂"], "method": "Every value is calculated by DFT, and not measured, in the plane-wave PAW program VASP 6.6.1. The cell has 144 sites, on a lattice from r²SCAN in our DFT code, with one mean-value k-point, a cutoff of 410 eV and the PAW files Hf_sv_GW, O and Sr_sv. The start is the lowest state of this charge in an earlier search of many sites, shapes and spins, in r²SCAN and HSE06. Its relaxation is in the meta-GGA r²SCAN, as a closed shell. That state's bonds, charges and core levels are used to choose at most three atoms, within 5.5 Å of the defect. On that structure, r²SCAN, the screened hybrid HSE06 and the GGA PBEsol give each one's binding energy as the difference of two total energies (ΔSCF), without and with a whole core hole. Its electron leaves the cell, the valence electrons relax, and the atoms and the other core electrons are held. The hole has no spin, and there is no spin–orbit coupling. Such an energy holds a constant of the PAW file, so only its shift is given, from a reference in the same supercell. Our own code aligns each cell with the perfect one by its far atoms' core levels, and takes out the potential of a charged defect's images, as Kumagai and Oba's point charges (Phys. Rev. B 89, 195205) in the crystal's calculated static permittivity. Bader charges are from critic2, with the smooth valence density summed in the whole density's basins, so they can differ from all-electron ones. The warm-ups start from neutral atoms' density, which in a charged cell draws a harmless warning from VASP's mixer (BRMIX).", "definitions": "A positive shift is to a higher binding energy. It's that between two peaks of one sample, with one Fermi level, in the limit of few defects. A defect that moves the Fermi level also moves all the peaks together, which isn't counted. A charged defect's own potential is counted, with no screening by free carriers or by a nearby defect of the other sign. The initial-state part is from the Kohn–Sham core level in the ground state, and the screening part is the rest, which is negative where the electrons screen the hole better than at the reference. The final state is the one that an SCF with a closed shell reached, and there are no satellites, widths or intensities. Few atoms lie beside a dilute defect, so a shift doesn't show that its peak could be seen. A small v is a vacancy.", "lab_check": "This method missed its lab check, whose mark was a mean miss of 25%. On 36 shifts of a host's atom with one or two known bonds changed, r²SCAN's mean miss was 0.63 eV, or 56% of the measured shifts' mean size (59% in HSE06 and 52% in PBEsol). Of the 34 that were measured at 0.3 eV or more, it gave 33 the right sign and 1 almost no shift, but it gave the smaller shift of Si–H in silicon the wrong sign. All are lines of O, C, Si, Ge or As, so no metal's line was checked, and none was measured at a lone defect in a bulk crystal. They are of the same bond at a surface, at an interface or in a film, where its strain, screening and charge differ. Our shift was too large in 13 of the 14 where our defect was charged (mostly O–H), and too small in 15 of the 22 where it was neutral. On 6 shifts between two forms of a guest, mostly in heavily doped or implanted samples, r²SCAN's mean miss was 2.55 eV (89%), with every sign right. Most of that miss is from two shifts in SiO₂ between forms of opposite charge, which it made about 2.5 times too large.", "known_error": "In our tests in r²SCAN, a cell about twice as large moved 35 shifts at 16 charged defects by a mean 0.02 eV (1.5% of their mean size) and at most 0.08, and 12 shifts at 6 neutral ones by a mean 0.04 eV (6%) and at most 0.15, at a deep defect in silicon. A cutoff of 600 eV with harder PAW files for the light elements moved 20 shifts by a mean 0.01 eV (0.7%). Like atoms' core levels in the perfect cells differ by up to 0.04 eV, and mostly by under 0.01, so a shift of under 0.1 eV means little. Searching 61 defects again, with three times the random moves, found a lower state at 7 of their 183 stable charges (4%).", "notes": ["Sr's own line isn't given, as this defect is the reference for Sr's other forms in this crystal.", "In our tests on a few gas molecules, this PAW file for Hf, with its frozen core, made Hf 4f shifts from the HfO₂ molecule's line about 0.3 eV (19%) larger than all-electron ΔSCF's in PySCF."], "lines": [{"line": "O 1s", "atom": "O3", "which": "the O whose bonds the defect changes most, or one of several such, which is on or near a site of its own, 2.3 Å from the nearest part of the defect", "neighbours_in_r²SCAN": "2 Hf at 1.95 to 2.04 Å and 1 Sr at 2.29 Å", "Bader_charge_in_r²SCAN_e": -1.28, "against": "the line of O on the same kind of site in the perfect crystal", "shift_eV": {"r²SCAN": -1.06, "HSE06": -1.1, "PBEsol": -1.02}, "shift_from_the_mean_line_of_all_its_sites_eV": {"r²SCAN": -1.31, "HSE06": -1.36, "PBEsol": -1.26}, "agreement_between_methods": "The three methods agree on the sign. They span 0.08 eV, or 8% of their mean size.", "parts_in_r²SCAN_eV": {"initial_state": -1.09, "screening": 0.03}, "alignment_and_images_included_in_r²SCAN_eV": -0.4, "reference_sites_in_r²SCAN": [{"share": 0.5, "neighbours": "4 Hf at 2.14 to 2.25 Å", "Bader_charge_e": -1.35, "shift_from_the_mean_eV": 0.24}, {"is_this_atom's": true, "share": 0.5, "neighbours": "3 Hf at 2.04 to 2.14 Å", "Bader_charge_e": -1.29, "shift_from_the_mean_eV": -0.24}]}, {"line": "Hf 4f", "atom": "Hf9", "which": "of the Hf at and around the defect, the one with the largest initial-state shift, which is on or near a site of its own, 3.3 Å from the nearest part of the defect", "neighbours_in_r²SCAN": "7 O at 2.00 to 2.29 Å", "Bader_charge_in_r²SCAN_e": 2.62, "against": "the line of Hf in the perfect crystal", "shift_eV": {"r²SCAN": -0.62, "HSE06": -0.63, "PBEsol": -0.6}, "agreement_between_methods": "The three methods agree on the sign. They span 0.03 eV, or 5% of their mean size.", "parts_in_r²SCAN_eV": {"initial_state": -0.6, "screening": -0.02}, "alignment_and_images_included_in_r²SCAN_eV": -0.39, "reference_sites_in_r²SCAN": [{"neighbours": "7 O at 2.04 to 2.25 Å", "Bader_charge_e": 2.65}]}], "structure_in_r²SCAN": {"shape": "One Sr lies on a 7-fold site of Hf, with 7 O at 2.27 to 2.46 Å.", "largest_force_eV_per_Å": 0.02, "triplet_above_the_closed_shell_at_this_structure_and_k_point_eV": 4.68, "nearest_and_most_shifted_atoms": {"columns": "atom, x, y and z (Å from the defect's middle), Bader charge (e), and initial-state shift (eV; Hf 4f and O 1s) from its own site in the perfect crystal, or for one of the defect's own atoms from its reference", "rows": ["Sr1 0.000 0.000 0.000 +1.57 –", "O2 1.979 1.049 0.392 -1.28 -0.96", "O3 1.195 -1.810 -0.729 -1.28 -1.09", "O4 -0.790 1.555 -1.547 -1.34 -0.80", "O5 0.796 -0.751 2.156 -1.28 -0.87", "O6 -1.248 1.621 1.302 -1.33 -0.68", "O7 -1.729 -1.298 1.143 -1.35 -0.86", "O8 -1.242 -1.217 -1.736 -1.35 -0.82", "Hf9 2.465 0.357 2.232 +2.62 -0.60", "Hf10 -2.256 2.533 -0.412 +2.64 -0.38", "Hf11 0.445 -2.256 -2.569 +2.63 -0.53", "Hf12 -2.192 -2.642 -0.396 +2.64 -0.39", "Hf13 -2.656 0.348 2.216 +2.64 -0.42", "Hf14 -0.447 -2.213 2.658 +2.62 -0.53", "Hf15 -1.799 0.354 -3.023 +2.64 -0.41", "O16 -3.411 0.987 0.299 -1.29 -0.41", "O17 4.208 1.485 1.262 -1.35 -0.68"]}, "primitive_cell_Å": ["5.1136 0.0000 -0.0068", "0.0000 5.1816 0.0000", "-0.8647 0.0000 5.2237"], "supercell_matrix": [[-1, 2, -1], [1, 2, 1], [2, -1, -1]], "nearest_image_Å": 12.4}, "run_times": ["r²SCAN relaxation in VASP, with core levels and a triplet's single point (144 atoms): 1,126 s on 16 vCPUs (AMD EPYC).", "r²SCAN relaxation of the perfect cell in VASP, with core levels and Bader charges (144 atoms): 341 s on 16 vCPUs (AMD EPYC).", "r²SCAN single point in VASP, and its Bader charges in critic2, 2 runs (144 atoms): 274 to 277 s each on 16 vCPUs (AMD EPYC).", "r²SCAN single points without a core hole and with each, in VASP, from a semilocal warm-up, 3 runs (144 atoms): 580 to 891 s each on 16 vCPUs (AMD EPYC).", "HSE06 single point without a core hole, in VASP, from a semilocal warm-up, 2 runs (144 atoms): 1,096 to 1,633 s each on 16 vCPUs (Intel Xeon).", "HSE06 single point with a core hole, in VASP, from a semilocal warm-up, 5 runs (144 atoms): 1,254 to 1,868 s each on 16 vCPUs (AMD EPYC, Intel Xeon).", "PBEsol single points without a core hole and with each, in VASP, from a semilocal warm-up, 3 runs (144 atoms): 370 to 564 s each on 16 vCPUs (AMD EPYC).", "PBEsol single point without a core hole, in VASP, from a semilocal warm-up (144 atoms): 222 s on 16 vCPUs (AMD EPYC)."]}